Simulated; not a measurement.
{"formula": "Na2Ca3B5O8(SO4)2(OH)2Cl", "space_group": "C2/c", "property": "point defect", "of": {"defect": "F on O's site", "site": ["O", "8f", 0.154, 0.1425, 0.2725]}, "method": {"name": "DD-RSH-CAM supercell at one k-point, with the atoms held where r²SCAN left them after a search in PBEsol, and corrected for its size", "program": "VASP 6.6.1, with our DFT code for the band gap and the permittivities, and pydefect 0.10.1 for the correction", "known_error": "Seventeen donors' levels were 0.19 eV from measured ones on average, but the six deeper than 0.1 eV were 0.4 off and the worst 1.7."}, "notes": ["In our tests on nine oxides of Zn, Cd or main-group metals, DD-RSH-CAM's gap was always wider than the measured one, by 0.7 eV on average. So this gap may be too wide, and levels may lie nearer one edge or both than is given.", "The remaining notes are on the crystal's structure and ground state.", "The gap in r²SCAN is typically 20 to 30% too narrow, by our tests."], "caution": "Some of these results are doubtful; see the notes after them.", "values": {"host_band_gap_eV": 10.04, "stable_charges": [1, -1], "transition_levels": [{"charges": "+1/-1", "above_valence_band_eV": 7.1, "below_conduction_band_eV": 2.95}]}, "structure": {"cell": {"a": 10.088, "b": 7.825, "c": 18.704, "beta": 92.82}, "sites": [["Na", "8f", 0.157, 0.2775, 0.0764], ["Ca", "4e", 0, 0.3928, 0.25], ["Ca", "8f", 0.0879, 0.2595, 0.5975], ["H", "8f", 0.1523, 0.0551, 0.423], ["B", "4e", 0, 0.8067, 0.25], ["B", "8f", 0.1658, 0.0137, 0.8175], ["B", "8f", 0.2397, 0.2694, 0.7496], ["S", "8f", 0.1376, 0.477, 0.4223], ["Cl", "4a", 0, 0, 0], ["O", "8f", 0.0128, 0.4548, 0.3759], ["O", "8f", 0.0397, 0.1017, 0.8151], ["O", "8f", 0.1105, 0.3114, 0.7297], ["O", "8f", 0.1352, 0.345, 0.9499], ["O", "8f", 0.1383, 0.3542, 0.4809], ["O", "8f", 0.154, 0.1425, 0.2725], ["O", "8f", 0.22, 0.0338, 0.3891], ["O", "8f", 0.2291, 0.3709, 0.2096], ["O", "8f", 0.2471, 0.0446, 0.6223]], "relaxed_in": "r²SCAN", "starting_structure": "a calculated one from the Materials Project"}, "ground_state": {"method": "r²SCAN", "program": "our DFT code", "energy_above_hull_meV_per_atom": 0, "magnetic_order": "none"}, "notes_on_the_results": {"notes": ["Charges from +1 to −1 were calculated, in a supercell of 198 atoms whose images lie 10.1 Å apart. There, at one mean-value k-point, away from Γ, VASP relaxed 14 defect structures with PBEsol, and then, with r²SCAN, the best at each charge that the defect held. A relaxation stops, often at its first step in the second functional, once it is predicted to gain under 4 meV more in the first or 8 meV in the second, and that gain is counted. One that runs out of steps may have up to 50 meV left. The size correction (after Kumagai and Oba) uses a static permittivity of 6.8 to 7.9 by axis. Of three sites it is on the one that is lowest at a charge of +1, by 0.05 and 0.76 eV in PBEsol. Its other charges were started only there, and on another site its levels may differ. Of the nine sites that O has, only three were calculated.", "VASP then ran DD-RSH-CAM on three of the defect's structures and on the perfect cell, with the atoms held. Those are the states that were stable in r²SCAN or might become so, and the hybrid hasn't tested any other charge. The valence-band top is the perfect cell's highest level, moved by r²SCAN's step from its k-point to the true top, and the gap of 10.0 eV is DD-RSH-CAM's by our DFT code. DD-RSH-CAM's share of exact exchange falls from 100% at short range to 39% at long range, which is the inverse of the crystal's electronic permittivity, and is half way between at 0.3 Å.", "As the Fermi level rises through the gap, the defect's charge goes from +1 to −1. (+1/−1) lies 7.10 eV above the valence-band top and 2.95 eV below the conduction-band bottom. It takes more than one electron at once (negative U), and there the charge 0 lies 1.64 eV higher.", "Counting from the valence-band top, the study from r²SCAN's energies, in HSE06's gap of 7.5 eV, has (+1/−1) at 5.15 eV. That puts (+1/−1) 2.36 eV below HSE06's conduction-band bottom.", "At a charge of +1, it has 1 B at 1.37 Å, where O had 2 B at 1.36 to 1.49 Å (of which 1 B is now 2.24 Å away). At a charge of −1, it has 1 H at 1.64 Å, 1 Na at 2.12 Å and 1 Ca at 2.15 Å, where O had 2 B at 1.36 to 1.49 Å (of which 2 B are now 2.68 to 3.24 Å away), and lies 2.3 Å off the site, and one H atom has moved 0.8 Å towards the defect's site.", "At a charge of +1, DD-RSH-CAM leaves a force of 1.1 eV/Å, net of any in the perfect cell, on an atom, so that state might gain up to some tenths of an eV by relaxing.", "At a charge of −1 it has moved so far that it is really an interstitial beside a vacancy. Only the nearest neighbours are listed, so longer bonds may be left out."]}, "run_times": {"this_property": ["Our DFT code, r²SCAN DFPT permittivity and Born charges with their ground state (66 atoms, 16 k-points, further k-points of its own for the field's response): 95 s on 16 vCPUs (Intel Xeon).", "Our DFT code, RPA@r²SCAN dielectric matrix at one q-point with its ground state (66 atoms, 2 k-points, 3,076 empty bands, 100 eV screening cutoff): 4.9 min on 16 vCPUs (Intel Xeon).", "Our DFT code, DD-RSH-CAM single point (66 atoms, 9 k-points): 6.3 min on 16 vCPUs (Intel Xeon).", "Our DFT code, DD-RSH-CAM's screened stand-in single point with band energies (66 atoms, 9 k-points, bands at 1 k-point): 5.8 min on 16 vCPUs (Intel Xeon).", "Our DFT code, r²SCAN single point (66 atoms, 16 k-points): 10 s on 16 vCPUs (AMD EPYC).", "Our DFT code, HSE06 single point with band energies (66 atoms, 9 k-points, bands at 1 k-point): 3.3 min on 16 vCPUs (AMD EPYC).", "Our DFT code, r²SCAN single point with band energies (66 atoms, 30 k-points, bands at 4 k-points): 13 s on 16 vCPUs (AMD EPYC).", "Our DFT code, r²SCAN DFPT Γ-point phonons, permittivity and Born charges with their ground state (66 atoms, 16 k-points, further k-points of its own for the field's response): 4.1 min on 16 vCPUs (AMD EPYC).", "pydefect, finite-size charge corrections, 15 runs: 2 to 4 s each on 4 vCPUs, summing to 47 s.", "Its runs, timed or not, include those on the perfect crystal, and the semilocal search for the defect's structures."]}}